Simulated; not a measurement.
{"formula": "La2Co2Ga", "space_group": "Immm", "property": "Bader charges", "method": {"name": "r²SCAN, with Bader's analysis of the density", "program": "our DFT code", "known_error": "In our tests on over 100 crystals, our DFT code's and VASP's mean charges of an element differed by 0.01 e in the median, and by about 0.3 e at most, in perchlorates, where our DFT code's match a calculation with all the electrons."}, "notes": ["A Bader charge is not an oxidation state: in a salt it's usually smaller, and in an alloy it also counts how the atoms share the space.", "Our own script averages the atoms' charges, and gives any maximum of the density on a bond between two like atoms of a non-metal or metalloid to those atoms.", "Electrons between the atoms, as in an electride, count as an atom's unless the density has a maximum there.", "The remaining notes are on the crystal's structure and ground state.", "r²SCAN puts the magnetic metals Cr, Fe and Co too low in energy beside many of their compounds, so one that has been made can seem unstable, most of all where that element is among its competing phases.", "r²SCAN can give a metal moments that are too large, or that the real one lacks, and can choose the wrong order."], "caution": "The crystal's structure or ground state is in some doubt; see the notes after the results.", "values": {"mean_charges_e": {"La": 1.15, "Co": -0.86, "Ga": -0.57}, "mean_basin_volumes_Å3": {"La": 23.1, "Co": 19.0, "Ga": 20.4}}, "structure": {"cell": {"a": 4.21, "b": 5.775, "c": 8.6}, "sites": [["La", "4i", 0, 0, 0.3082], ["Co", "4g", 0, 0.2259, 0], ["Ga", "2b", 0, 0.5, 0.5]], "relaxed_in": "r²SCAN", "starting_structure": "a guess, made by putting other elements into another crystal's structure, and relaxing or resizing it with learned potentials"}, "ground_state": {"method": "r²SCAN", "program": "our DFT code", "energy_above_hull_meV_per_atom": 148, "magnetic_order": "antiferromagnetic"}, "notes_on_the_results": {"notes": ["The remaining notes are on the crystal's structure and ground state.", "Another structure of this formula, one from Alexandria in space group C2/c, lies 30 meV per atom below the crystal.", "In its magnetic order, a distortion strains the crystal by up to 0.5% and shifts atoms by up to 0.01 Å, which is averaged out in the structure that is given."]}, "run_times": {"this_property": ["Our DFT code, r²SCAN single point with Bader charges (10 atoms, 384 k-points, spin-polarised): 84 s on 16 vCPUs (AMD EPYC)."]}}